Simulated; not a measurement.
{"formula": "Tl3NdBi2S6", "space_group": "C2/m", "property": "effective masses", "method": {"name": "r²SCAN+rVV10 without spin–orbit coupling or phonons, as the bare bands' conductivity masses, averaged over each edge's carriers at 300 K", "program": "Our DFT code and BoltzTraP2 26.3.1", "known_error": "Without spin–orbit coupling, masses in compounds of Tl, Pb, Bi, Po or At can be far off, and in our tests on two lead chalcogenides were about four times the measured ones or more."}, "notes": ["A carrier's mass is the harmonic mean over directions.", "The distance to the next band is the least at one k-point, among the states within 0.1 eV of the edge.", "Spin–orbit coupling on its heavy atoms can change the masses markedly.", "Real 4f levels, which are left out, can lie within the gap, and then take the place of a band edge.", "Coordinates of k are in the reciprocal axes of the conventional cell.", "The remaining notes are on the crystal's structure and ground state.", "Nd is calculated as trivalent, with its 4f electrons held in the core, so their moment and levels are left out. Its PAW file is pslibrary's, regenerated with an added f projector that was set by agreement with VASP.", "Without spin–orbit coupling, the gap in r²SCAN+rVV10 of a compound of Pb, Bi or Po can be far wider than the real one, as it is in PbTe and Bi₂Te₃.", "With spin–orbit coupling a gap in r²SCAN+rVV10 is usually too narrow, so it needn't be nearer the real one than the gap without.", "The ground state's values with spin–orbit coupling are our DFT code's without it, plus the changes that VASP finds in r²SCAN, since our DFT code can't add it with our PAW files that hold 4f electrons in the core."], "caution": "The crystal's structure or ground state is in some doubt; see the notes after the results.", "values": {"electron_mass_mₑ": 0.26, "electron_masses_by_direction_mₑ": {"at 7° from [10−1]": 0.16, "along b": 0.35, "at 12° from [101]": 0.37}, "electron_density_of_states_mass_mₑ": 0.27, "effective_density_of_conduction_states_at_300_K_per_cm3": 3.6e+18, "conduction_bottom_at": "zone-boundary point k = (0, 1, 0)", "distance_to_the_next_conduction_band_eV": 0.92, "hole_mass_mₑ": 0.98, "hole_masses_by_direction_mₑ": {"at 12° from [10−1]": 0.8, "at 17° from [101]": 1.0, "along b": 1.2}, "hole_density_of_states_mass_mₑ": 1.0, "effective_density_of_valence_states_at_300_K_per_cm3": 2.6e+19, "valence_top_at": "zone-boundary point k = (0, 0, 0.5)", "distance_to_the_next_valence_band_eV": 0.61}, "structure": {"cell": {"a": 7.126, "b": 12.345, "c": 7.754, "beta": 107.86}, "sites": [["Tl", "2a", 0, 0, 0], ["Tl", "4g", 0, 0.3342, 0], ["Nd", "2d", 0, 0.5, 0.5], ["Bi", "4h", 0, 0.1665, 0.5], ["S", "4i", 0.2345, 0, 0.7088], ["S", "8j", 0.2379, 0.3326, 0.711]], "relaxed_in": "r²SCAN+rVV10", "starting_structure": "a calculated one from the Alexandria database"}, "ground_state": {"method": "r²SCAN+rVV10", "program": "our DFT code", "energy_above_hull_meV_per_atom": 0, "magnetic_order_without_4f_moments": "none"}, "notes_on_the_results": {"notes": ["The remaining notes are on the crystal's structure and ground state.", "The ground state's band edges weren't searched for again with spin–orbit coupling, so its gap with that may be too wide."]}, "run_times": {"this_property": ["Our DFT code, r²SCAN+rVV10 single point with band energies, 6 runs (12 atoms, 30 k-points): from 10 s (bands at 55 k-points) to 37 s (bands at 291 k-points) on 16 vCPUs, summing to 1.8 min.", "BoltzTraP2, band interpolation and Boltzmann transport (12 atoms, 3 bands, 727 irreducible k-points): 24 s on 4 vCPUs (Intel Xeon).", "Together these used 30 vCPU-minutes."]}}